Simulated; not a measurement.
{"formula": "Ir12In2Si7", "space_group": "P-6", "property": "Bader charges", "method": {"name": "r²SCAN, with Bader's analysis of the density", "program": "our DFT code", "known_error": "In our tests on over 100 crystals, our DFT code's and VASP's mean charges of an element differed by 0.01 e in the median, and by about 0.3 e at most, in perchlorates, where our DFT code's match a calculation with all the electrons."}, "notes": ["Sites are numbered by element in the order of the structure's list, and are given only where an element's atoms differ by 0.05 e or more.", "A Bader charge is not an oxidation state: in a salt it's usually smaller, and in an alloy it also counts how the atoms share the space.", "Our own script averages the atoms' charges, and gives any maximum of the density on a bond between two like atoms of a non-metal or metalloid to those atoms.", "Electrons between the atoms, as in an electride, count as an atom's unless the density has a maximum there.", "The values leave out spin–orbit coupling."], "values": {"mean_charges_e": {"Ir": -1.09, "In": 1.04, "Si": 1.56}, "charges_of_unlike_sites_e": {"Ir1": -1.16, "Ir2": -1.36, "Ir3": -1.17, "Ir4": -0.65, "Si1": 1.76, "Si2": 1.5, "Si3": 1.56}, "mean_basin_volumes_Å3": {"Ir": 18.7, "In": 15.6, "Si": 7.8}}, "structure": {"cell": {"a": 9.798, "c": 3.725}, "sites": [["Ir", "3j", 0.1208, 0.4116, 0], ["Ir", "3j", 0.3987, 0.2102, 0], ["Ir", "3k", 0.0444, 0.7846, 0.5], ["Ir", "3k", 0.5315, 0.0858, 0.5], ["In", "1a", 0, 0, 0], ["In", "1d", "1/3", "2/3", 0.5], ["Si", "1e", "2/3", "1/3", 0], ["Si", "3j", 0.0657, 0.6241, 0], ["Si", "3k", 0.2644, 0.0377, 0.5]], "relaxed_in": "r²SCAN", "starting_structure": "a calculated one from the Alexandria database"}, "ground_state": {"method": "r²SCAN", "program": "our DFT code", "energy_above_hull_meV_per_atom": 83, "magnetic_order": "none"}, "run_times": {"this_property": ["Our DFT code, r²SCAN single point with Bader charges (21 atoms, 325 k-points): 61 s on 16 vCPUs (Intel Xeon)."]}}